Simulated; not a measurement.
{"formula": "Cu2CdMnS4", "space_group": "I-42m", "property": "optical response and colour of a metal", "method": {"name": "r²SCAN", "program": "dft", "known_error": "In our tests on 21 metals, its reflectance near 633 nm missed the measured one by 4 percentage points in the median, but by 19 to 28 in copper, TiN and AuAl₂, and in an earlier test by 38 in VN."}, "notes": ["The spectrum is that of independent particles, without local fields or spin–orbit coupling. The free electrons' damping isn't calculated, but taken as 0.1 eV. The transitions between bands are smeared by 0.1 eV, and their lifetimes, which would smooth peaks and dips, are left out.", "A reflectance is a flat surface's at normal incidence, and the colour is that of its mirror reflection in daylight. They and ε are means over polarisations. The film is free-standing and has that mean ε, and the sunlight is AM1.5G. The sphere is far smaller than the wavelength, and a value for a range is a mean over photon energy. The dip is the lowest clear local minimum from 390 to 750 nm, and its place is only rough.", "r²SCAN puts the filled d bands of Cu too high, so any transitions from them begin too low, in a true metal by some tenths of an eV. These are the figures of the magnetic order that is given, and can change much with that order. The plasma energy and colour can be far off if the moments are false.", "The lowest plasmon is taken as the first energy at which ε₁ rises through zero with an ε₂ under 2, or under 5 if that zero is sharp. The strongest peak of energy loss can lie far higher.", "The remaining notes are on the crystal's structure and ground state.", "Without a U, r²SCAN can turn an insulating sulfide or selenide with moments into a metal, as r²SCAN did GaV₄S₈ in our tests, though most such metals had no gap in HSE06 either.", "r²SCAN can give a metal moments that are too large, or that the real one lacks, and can choose the wrong order."], "caution": "The crystal's structure or ground state is in some doubt; see the notes after the results.", "structure": {"cell": {"a": 5.445, "c": 10.659}, "sites": [["Cu", "4d", 0, 0.5, 0.25], ["Cd", "2a", 0, 0, 0], ["Mn", "2b", 0, 0, 0.5], ["S", "8i", 0.2304, 0.2304, 0.3634]], "relaxed_in": "r²SCAN", "starting_structure": "a calculated one from the Alexandria database"}, "values": {"unscreened_plasma_energy_of_free_electrons_eV": 2.19, "least_unscreened_plasma_energy_over_polarisations_eV": 2.05, "polarisation_of_plasmon_and_onset": "along c", "lowest_plasmon_eV": 1.61, "interband_onset_eV": null, "width_of_clear_window_above_plasmon_eV": 0.73, "reflectance_percent": {"450 nm": 26, "550 nm": 14, "633 nm": 7, "650 nm": 6}, "permittivity_at_633_nm": {"ε1": 2.6, "ε2": 0.85}, "dip_in_reflectance": {"wavelength_nm": 690, "reflectance_percent": 4}, "interband_ε2": {"0.5 eV": 50, "0.75 eV": 19, "1 eV": 6.2, "1.25 eV": 2.8, "1.5 eV": 1.4, "2 eV": 0.78, "3 eV": 4.5, "5 eV": 3.0}, "colour_CIELAB": {"L*": 43, "a*": -4, "b*": -21, "C*": 22}, "sunlight_absorbed_by_an_opaque_piece_percent": 62, "daylight_through_a_10_nm_film_percent": 86, "width_of_hyperbolic_range_eV": 0.0, "absorption_of_a_small_sphere_in_water_um2_per_um3": {"400 to 700 nm": 7.1, "700 to 1350 nm": 26}, "mean_interband_ε2_from_800_to_2500_nm": 12}, "ground_state": {"method": "r²SCAN", "program": "dft", "energy_above_hull_meV_per_atom": 38, "magnetic_order": "ferrimagnetic"}, "notes_on_the_results": {"notes": ["The free electrons' plasma energy is 2.19 eV (2.0 across c and 2.4 along c). The plasmon is given for light polarised along c, where the crystal conducts best. With the transitions between bands, the lowest plasmon lies at 1.61 eV, where that polarisation's ε₁ rises through zero and ε₂, with the free electrons' part, is 1.0. By axis, the lowest plasmons are: 1.66 eV across c and 1.61 eV along c.", "Up to 8 eV, the mean ε₂ of the transitions between bands has local peaks of 5.9 at 3.2 eV and 6.4 at 6.9 eV. For light polarised along c, the ε₂ of the transitions between bands is already over 1 at 0.3 eV, the lowest energy that is looked at, so no onset is given. But it falls under 1 higher up. Counting only energies below 5 eV, it stays there longest from 1.56 eV, and that stretch ends at 2.34 eV. It stays under 1 from the plasmon up to 2.34 eV, which is a clear window of 0.73 eV.", "Between 0.5 and 5 eV, a small sphere of it in water absorbs with its most prominent peak at 1.39 eV, where its cross-section for each volume is 67 μm² per μm³ and ε is −2.8 + 1.7i for the polarisation that absorbs most. The sphere's plasmon needs ε₁ near −3.5 and a small ε₂.", "The remaining notes are on the crystal's structure and ground state.", "The Mn ions lie on a symmetry axis and, by a rough count from the net moment, may have their d level partly filled. Uniform strains that split it led to no clearly lower state, but no run started from a Jahn–Teller distortion that alternates from ion to ion. So r²SCAN could have missed a gap that needs such a distortion, or an order of the orbitals or charges."]}, "run_times": {"this_property": ["r²SCAN single point with independent-particle optics (8 atoms, 600 k-points, 103 bands, k·p interpolation between the k-points, spin-polarised): 4.0 min on 4 vCPUs (Intel Xeon)."]}}